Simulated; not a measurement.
{"material": "amorphous SiO₂/largely crystalline HfO₂ with an oxide layer of 75% Nb and 25% Mg", "family": "dipole layers between amorphous silica and largely crystalline hafnia", "design": {"dopant": "Mg", "codopant": "Nb", "share": 75}, "added_cations_1e14_per_cm2": {"Mg": 1.81, "Nb": 5.44}, "method": "Learned potentials made this structure. NEP89 quenched the two films, and PET-MAD relaxed them, and then, with every mass set to 25 u, melted the middle of the stack at 5000 K, held it at 3200 K for 4.5 ps, cooled it to 1400 K in 9 ps and then to 100 K, and relaxed it. r²SCAN at 500 eV (PAW, Γ point, dipole correction) then relaxed it for up to 12 steps, towards 0.12 eV/Å. Atoms tagged 0 stayed where the potentials put them, and those tagged 2 moved as one body. The undoped stacks' and crystalline oxides' values were calculated beforehand in the DFT code, with the same PAW files. A threshold shift is the vacuum step of a blank, which is the same stack with a layer of HfO₂, less this stack's.", "check_against_measurements": "This method missed its check: for six elements, differences between mean shifts were 0.32 V off, where 0.25 was allowed and predicting no change gives 0.44. That supports a large change's direction, and not its size. The other quantities are unchecked. No measured shift was compared for Nb.", "limits": "There is no silicon channel, gate metal or fixed charge, and the layer was put at the interface by hand. The potentials have no explicit long-range electrostatics. PET-MAD's energies favour large dipoles more than r²SCAN's do, so it probably exaggerates differences between layers. The slab's free faces can set its gap. The melt's height is fixed by an assumed volume for each oxide, which the added thickness mostly repeats.", "note": "This is one small glass. Its step scatters from glass to glass by 0.6 to 1.2 V, depending on the layer, so only the mean of many is a prediction. A state's shares are as the DFT code divides it among the atoms, and another division would give other shares.", "zero_of_the_shifts": "The blank only adds HfO₂ to HfO₂, which should shift nothing, yet its vacuum step lies 0.26 ± 0.05 V from that of the stack with no layer, for an unknown cause. So the zero of these shifts is unsure by about that much, and those from the blank were mostly more negative than the measured ones. This layer's mean shift is negative from the blank and positive from the stack with no layer, so the calculation doesn't show which way it moves a threshold.", "threshold_shift_of_all_cells_V": {"mean": -0.23, "standard_error": 0.07, "cells": 128, "mean_from_the_stack_with_no_layer": 0.035}, "r2SCAN": {"vacuum_step_hafnia_less_silica_eV": -1.34, "slab_gap_eV": 3.448, "highest_filled_state_shares": {"Si": 0.03, "O": 0.94, "Hf": 0.0, "Mg": 0.01, "Nb": 0.01}, "lowest_empty_state_shares": {"Si": 0.01, "O": 0.33, "Hf": 0.07, "Mg": 0.0, "Nb": 0.59}, "threshold_shift_V": 0.488, "largest_force_left_eV_per_angstrom": 0.101, "dopants": {"Mg": {"effective_coordination_number": 3.78, "oxygen_bond_angstrom": 1.987, "share_of_its_oxygens_on_Si": 0.5, "share_of_its_oxygens_on_Hf": 0.38}, "Nb": {"effective_coordination_number": 4.76, "oxygen_bond_angstrom": 1.928, "share_of_its_oxygens_on_Si": 0.31, "share_of_its_oxygens_on_Hf": 0.59}}, "Si_O_Si_bridges": 40, "oxygens_on_one_Si": 15, "O_O_bonds": 0}, "structure_from_the_learned_potentials": {"cell_angstrom": [10.5, 10.5, 29.0], "elements": "Si O Si O O O O O O Si O O O O Si Si O Si O Si O O O O Si O Si Si O O Si O O Si Si Si O O O Si O Si O O O Si Si Si Si O O O O O O O O O O O Si Si O O Si O O Si O O O O O O O Hf Hf O O Hf O O O Hf O O Hf O Hf O O Hf O Hf O O Hf Hf O O Hf O O Hf O O O O Hf Hf Hf O O O O O Hf O Hf O O O O O O O O Hf Hf O O O Hf Hf Hf O O O O O O Hf Hf O Mg Nb Mg O Nb O O O O O O O Nb O Nb O O O Nb O O Nb O O O", "tags": "0001010000110101000111100111100111110110010100100001100100011101111000111121211111212121212121111122121121212222111221222221121112212212122212221111111111111111111111111", "positions_angstrom": [[9.522, 5.212, 6.275], [1.116, 10.161, 7.485], [8.882, 2.516, 6.268], [10.243, 9.532, 14.899], [2.77, 6.05, 5.442], [3.474, 6.319, 13.562], [8.828, 3.955, 5.491], [6.67, 3.954, 8.841], [2.35, 8.626, 5.56], [1.227, 9.735, 5.895], [7.604, 0.986, 17.391], [0.158, 6.024, 14.338], [7.623, 1.512, 6.001], [3.998, 8.34, 9.861], [9.323, 7.994, 6.214], [3.258, 4.495, 9.03], [2.025, 3.406, 5.18], [4.542, 7.228, 8.725], [2.175, 1.933, 7.23], [1.354, 2.331, 12.653], [8.477, 1.539, 10.264], [0.188, 1.381, 8.949], [0.509, 2.936, 11.398], [5.944, 7.46, 7.907], [6.15, 8.318, 6.527], [0.522, 0.854, 12.883], [7.998, 7.302, 11.317], [10.166, 8.222, 9.287], [2.615, 0.144, 9.453], [8.635, 5.38, 7.642], [1.447, 2.0, 5.773], [7.614, 1.012, 12.675], [6.044, 2.13, 10.747], [7.508, 2.063, 11.465], [10.402, 6.422, 12.813], [0.383, 4.303, 10.562], [1.71, 0.561, 5.052], [4.156, 3.173, 9.338], [8.681, 6.163, 12.497], [3.375, 7.465, 6.01], [9.518, 6.581, 5.432], [7.802, 4.759, 13.143], [7.717, 8.217, 6.107], [4.232, 5.768, 9.399], [3.365, 7.484, 7.636], [2.111, 4.739, 6.156], [2.55, 9.116, 10.165], [8.258, 4.146, 8.617], [6.875, 0.624, 7.167], [3.033, 4.495, 7.451], [9.944, 7.774, 7.72], [6.422, 5.341, 13.724], [0.511, 5.529, 11.636], [5.924, 9.937, 6.619], [8.842, 2.826, 7.866], [9.682, 9.685, 9.764], [4.935, 7.755, 5.555], [0.576, 4.932, 6.654], [10.242, 9.147, 5.526], [1.265, 8.193, 9.667], [9.227, 0.605, 9.161], [5.69, 2.68, 9.263], [5.98, 1.523, 8.159], [9.15, 7.26, 10.17], [3.967, 4.481, 17.587], [9.407, 4.338, 9.826], [6.526, 6.782, 11.117], [1.67, 0.915, 8.383], [10.326, 1.927, 5.896], [8.086, 10.448, 8.012], [1.768, 4.461, 9.683], [2.408, 9.444, 11.754], [4.882, 10.343, 16.21], [1.766, 1.021, 20.07], [1.485, 4.602, 23.943], [9.45, 2.977, 19.968], [8.49, 6.047, 22.413], [9.962, 2.182, 15.475], [0.236, 7.992, 12.652], [0.015, 7.909, 19.868], [8.543, 1.061, 20.348], [1.697, 5.136, 16.115], [6.733, 2.212, 21.937], [1.091, 5.133, 18.144], [1.478, 2.159, 23.88], [1.378, 6.268, 20.183], [3.233, 3.454, 23.519], [1.72, 8.882, 20.143], [6.735, 3.461, 23.524], [0.812, 3.547, 19.385], [4.988, 9.853, 23.94], [9.597, 0.584, 16.624], [10.232, 7.454, 21.922], [3.294, 7.202, 19.782], [8.301, 6.813, 15.642], [0.09, 6.951, 18.03], [6.695, 8.029, 19.796], [3.426, 10.172, 19.738], [6.738, 10.181, 22.126], [8.49, 9.859, 23.937], [6.838, 1.215, 19.393], [3.238, 4.925, 22.128], [3.132, 5.74, 18.312], [6.627, 4.778, 19.703], [10.234, 10.18, 22.116], [1.617, 7.9, 15.824], [3.232, 2.204, 21.932], [3.245, 8.618, 18.239], [4.988, 0.796, 22.417], [10.238, 8.708, 23.506], [1.485, 0.793, 22.405], [10.226, 2.208, 21.926], [5.34, 10.103, 12.713], [1.157, 3.366, 13.9], [8.6, 4.808, 20.407], [8.486, 2.166, 23.889], [4.988, 6.044, 22.416], [4.453, 5.194, 16.164], [3.239, 8.707, 23.51], [6.748, 7.46, 21.931], [3.241, 7.453, 21.927], [3.24, 10.177, 22.119], [4.982, 4.605, 23.948], [4.72, 8.657, 20.245], [8.614, 8.393, 20.093], [1.487, 7.411, 23.875], [5.004, 0.917, 20.273], [6.345, 6.72, 15.486], [2.977, 9.534, 16.465], [8.497, 7.416, 23.888], [6.737, 4.932, 22.134], [6.397, 8.064, 16.97], [8.486, 0.8, 22.411], [1.487, 6.039, 22.409], [9.973, 7.752, 16.166], [4.98, 2.162, 23.893], [7.564, 3.054, 19.052], [4.993, 7.412, 23.886], [8.487, 4.61, 23.944], [10.236, 4.926, 22.123], [5.022, 6.082, 20.335], [6.743, 8.709, 23.516], [10.233, 3.456, 23.515], [1.488, 9.853, 23.93], [3.576, 0.274, 12.689], [6.564, 9.889, 16.748], [5.266, 6.665, 12.617], [8.743, 4.229, 14.316], [1.637, 1.772, 18.356], [5.212, 3.982, 18.44], [6.528, 9.793, 18.773], [4.115, 7.77, 15.805], [9.222, 9.182, 17.264], [10.061, 4.37, 17.055], [7.094, 6.384, 18.784], [6.203, 7.956, 13.983], [10.401, 3.987, 15.226], [2.536, 10.003, 14.365], [2.923, 6.439, 15.286], [1.184, 0.334, 16.943], [2.863, 1.975, 12.408], [10.144, 1.697, 18.286], [0.942, 9.647, 13.444], [2.712, 3.354, 17.656], [7.739, 3.6, 12.01], [6.984, 9.768, 13.288], [8.041, 8.75, 12.069], [3.271, 0.702, 18.017], [7.574, 10.135, 15.112]]}, "structure_after_r2SCAN": {"cell_angstrom": [10.5, 10.5, 29.0], "elements": "Si O Si O O O O O O Si O O O O Si Si O Si O Si O O O O Si O Si Si O O Si O O Si Si Si O O O Si O Si O O O Si Si Si Si O O O O O O O O O O O Si Si O O Si O O Si O O O O O O O Hf Hf O O Hf O O O Hf O O Hf O Hf O O Hf O Hf O O Hf Hf O O Hf O O Hf O O O O Hf Hf Hf O O O O O Hf O Hf O O O O O O O O Hf Hf O O O Hf Hf Hf O O O O O O Hf Hf O Mg Nb Mg O Nb O O O O O O O Nb O Nb O O O Nb O O Nb O O O", "tags": "0001010000110101000111100111100111110110010100100001100100011101111000111121211111212121212121111122121121212222111221222221121112212212122212221111111111111111111111111", "positions_angstrom": [[9.522, 5.212, 6.275], [1.116, 10.161, 7.485], [8.882, 2.516, 6.268], [10.452, 9.327, 14.807], [2.77, 6.05, 5.442], [3.556, 6.106, 13.306], [8.828, 3.955, 5.491], [6.67, 3.954, 8.841], [2.35, 8.626, 5.56], [1.227, 9.735, 5.895], [7.847, 0.726, 17.178], [0.262, 5.913, 14.275], [7.623, 1.512, 6.001], [4.055, 8.359, 9.834], [9.323, 7.994, 6.214], [3.265, 4.476, 9.023], [2.025, 3.406, 5.18], [4.542, 7.228, 8.725], [2.175, 1.933, 7.23], [1.423, 2.192, 12.515], [8.478, 1.462, 10.233], [0.187, 1.359, 8.942], [0.507, 2.811, 11.318], [5.944, 7.46, 7.907], [6.15, 8.318, 6.527], [0.626, 0.721, 12.819], [8.1, 7.158, 11.228], [10.226, 8.186, 9.269], [2.644, 0.137, 9.422], [8.635, 5.38, 7.642], [1.447, 2.0, 5.773], [7.599, 0.9, 12.631], [6.054, 2.098, 10.74], [7.524, 1.964, 11.437], [10.49, 6.317, 12.753], [0.401, 4.202, 10.52], [1.71, 0.561, 5.052], [4.174, 3.17, 9.334], [8.778, 6.051, 12.435], [3.375, 7.465, 6.01], [9.518, 6.581, 5.432], [7.929, 4.624, 13.065], [7.717, 8.217, 6.107], [4.207, 5.774, 9.406], [3.365, 7.484, 7.636], [2.111, 4.739, 6.156], [2.596, 9.102, 10.095], [8.258, 4.146, 8.617], [6.875, 0.624, 7.167], [3.033, 4.495, 7.451], [9.944, 7.774, 7.72], [6.525, 5.172, 13.599], [0.602, 5.391, 11.614], [5.924, 9.937, 6.619], [8.842, 2.826, 7.866], [9.713, 9.634, 9.746], [4.935, 7.755, 5.555], [0.576, 4.932, 6.654], [10.242, 9.147, 5.526], [1.331, 8.17, 9.602], [9.242, 0.551, 9.146], [5.705, 2.674, 9.267], [5.98, 1.523, 8.159], [9.29, 7.148, 10.13], [4.24, 4.133, 17.256], [9.421, 4.304, 9.812], [6.648, 6.604, 10.986], [1.67, 0.915, 8.383], [10.326, 1.927, 5.896], [8.086, 10.448, 8.012], [1.773, 4.37, 9.64], [2.465, 9.38, 11.685], [5.176, 10.029, 15.961], [2.055, 0.614, 19.804], [1.819, 4.122, 23.65], [9.787, 2.623, 19.723], [8.824, 5.567, 22.12], [10.124, 1.962, 15.331], [0.335, 7.872, 12.554], [0.339, 7.57, 19.651], [8.874, 0.689, 20.072], [1.856, 4.853, 15.911], [7.067, 1.732, 21.644], [1.358, 4.824, 17.96], [1.813, 1.679, 23.587], [1.688, 5.877, 19.892], [3.568, 2.975, 23.226], [2.068, 8.477, 19.949], [7.069, 2.982, 23.231], [1.176, 3.184, 19.168], [5.322, 9.373, 23.647], [9.831, 0.302, 16.432], [10.566, 6.974, 21.629], [3.632, 6.811, 19.504], [8.42, 6.63, 15.46], [0.369, 6.684, 17.791], [7.054, 7.711, 19.507], [3.725, 9.784, 19.465], [7.072, 9.702, 21.833], [8.825, 9.379, 23.644], [7.141, 0.911, 19.201], [3.572, 4.446, 21.835], [3.427, 5.367, 18.039], [6.951, 4.464, 19.356], [10.569, 9.701, 21.823], [1.841, 7.666, 15.569], [3.567, 1.724, 21.639], [3.507, 8.26, 17.981], [5.322, 0.316, 22.124], [10.572, 8.228, 23.213], [1.82, 0.313, 22.112], [10.561, 1.728, 21.633], [5.395, 9.892, 12.526], [1.286, 3.223, 13.771], [8.936, 4.531, 20.111], [8.82, 1.686, 23.596], [5.322, 5.564, 22.123], [4.628, 4.905, 15.843], [3.574, 8.227, 23.217], [7.082, 6.98, 21.638], [3.576, 6.973, 21.634], [3.574, 9.698, 21.826], [5.316, 4.125, 23.655], [5.051, 8.245, 19.945], [8.949, 8.075, 19.874], [1.822, 6.931, 23.582], [5.299, 0.502, 20.015], [6.44, 6.513, 15.329], [3.261, 9.243, 16.23], [8.832, 6.936, 23.595], [7.071, 4.452, 21.841], [6.525, 7.794, 16.871], [8.82, 0.32, 22.118], [1.821, 5.559, 22.116], [10.138, 7.478, 15.975], [5.315, 1.682, 23.6], [7.898, 2.726, 18.842], [5.327, 6.932, 23.593], [8.821, 4.13, 23.651], [10.571, 4.446, 21.83], [5.325, 5.624, 20.044], [7.077, 8.229, 23.223], [10.568, 2.976, 23.222], [1.823, 9.373, 23.637], [3.704, 0.216, 12.564], [6.86, 9.6, 16.559], [5.366, 6.474, 12.463], [8.874, 4.07, 14.225], [1.943, 1.435, 18.116], [5.556, 3.681, 18.039], [6.896, 9.504, 18.579], [4.332, 7.45, 15.563], [9.322, 8.912, 17.047], [10.25, 4.098, 16.973], [7.442, 6.073, 18.477], [6.334, 7.774, 13.823], [10.532, 3.764, 15.12], [2.723, 9.888, 14.232], [3.047, 6.173, 15.042], [1.426, 0.022, 16.764], [2.926, 1.873, 12.195], [10.431, 1.402, 18.081], [1.116, 9.511, 13.332], [3.009, 2.99, 17.332], [7.848, 3.49, 11.929], [7.034, 9.588, 13.14], [8.112, 8.634, 11.914], [3.57, 0.351, 17.765], [7.813, 9.874, 14.907]]}, "run_times": ["melt and quench of 2 cells with the learned potential PET-MAD, 64 runs (169 atoms): 3,470 to 7,090 s each on 4 vCPUs (AMD EPYC, Intel Xeon).", "r²SCAN relaxation, 128 runs (169 atoms): 114 to 1,054 s each on 16 vCPUs (AMD EPYC, Intel Xeon).", "HSE06 single point, 4 runs (169 atoms): 475 to 845 s each on 16 vCPUs (AMD EPYC, Intel Xeon)."]}